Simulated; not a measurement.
{"formula": "Mg2TeSe", "space_group": "P3m1", "property": "piezoelectric response", "method": {"name": "r²SCAN+rVV10, from the Berry phases and stresses of strained cells, the Born charges and the vibrations at Γ, at 0 K, with the response to a field in r²SCAN", "program": "dft", "known_error": "In our tests of r²SCAN on three crystals like wurtzite, d₃₃ was 2 to 20% from the measured one, and a soft crystal's coefficients, or those whose electrons' and atoms' parts largely cancel, can be much further off."}, "notes": ["The coefficients are the independent ones of one domain, in Voigt's notation, with x along a and y in the plane of a and b. e is for a held strain, and d for a free crystal. Both change sign in the inverted crystal.", "The values leave out spin–orbit coupling.", "The remaining notes are on the crystal's structure and ground state.", "The gap in r²SCAN+rVV10 is typically 20 to 30% too narrow, by our tests.", "With spin–orbit coupling a gap in r²SCAN+rVV10 is usually too narrow, so it needn't be nearer the real one than the gap without."], "caution": "The crystal's structure or ground state is in some doubt; see the notes after the results.", "structure": {"cell": {"a": 4.38, "c": 7.116}, "sites": [["Mg", "1a", 0, 0, 0], ["Mg", "1b", "1/3", "2/3", 0.4598], ["Te", "1a", 0, 0, 0.6073], ["Se", "1b", "1/3", "2/3", 0.0989]], "relaxed_in": "r²SCAN+rVV10", "starting_structure": "a calculated one from the Alexandria database"}, "values": {"largest_longitudinal_e_C_per_m2": 0.42, "largest_longitudinal_d_pC_per_N": 10.1, "largest_shear_d_pC_per_N": 15.0, "size_of_hydrostatic_d_pC_per_N": 1.1, "largest_longitudinal_g_mV_m_per_N": 140, "largest_thickness_coupling_k2_percent": 3.7, "largest_shear_thickness_coupling_k2_percent": 5.5, "largest_clamped_film_e31f_C_per_m2": 0.33, "largest_harvesting_figure_GPa": 1.6, "e_C_per_m2": {"e15": 0.13, "e22": -0.07, "e31": 0.15, "e33": -0.42}, "d_pC_per_N": {"d15": 10.5, "d22": -2.9, "d31": 4.5, "d33": -10.1}, "elastic_constants_GPa": {"C11": 64.6, "C12": 35.8, "C13": 30.3, "C33": 68.5, "C44": 12.7, "C14": -1.0}}, "ground_state": {"method": "r²SCAN+rVV10", "program": "dft", "energy_above_hull_meV_per_atom": 35, "magnetic_order": "none"}, "notes_on_the_results": {"notes": ["The longitudinal e is largest in size along c, at −0.42 C/m². Of that, +0.42 comes from the electrons with the atoms held, and −0.84 from the atoms' shifts, to which the vibration at 238 cm⁻¹ (86% Mg, by kinetic energy) gives −0.70.", "A plate's most nearly longitudinal thickness vibration has a coupling k² of up to 3.7%, with the plate's normal along c. Along it, the static permittivity with the cell held is 7.5, and the stiffness against stretching is 68 GPa. A shear thickness vibration's k² is up to 5.5%, with the normal along (x, y, z) = (0.00, −0.56, 0.83). Its motion is along (x, y, z) = (0.00, 0.87, 0.49), with an e of 0.25 C/m² in size and a stiffness at zero field of 16.8 GPa. The static permittivity along that normal is 7.3.", "In a film that its substrate holds in the plane, the transverse coefficient e₃₁,f, which is the charge on its faces for a stretch in the plane, is up to 0.33 C/m² in size, with the film's normal along (x, y, z) = (0.00, 0.06, 1.00). With that normal, e₃₁,f is +0.33 C/m² for a stretch along (x, y, z) = (1.00, 0.00, 0.00), against +0.32 for one across that. Of the +0.33, −0.41 comes from the electrons with the atoms held, and +0.74 from the atoms' shifts, to which the vibration at 238 cm⁻¹ (86% Mg, by kinetic energy) gives +0.60. The harvesting figure e₃₁,f²/ε is up to 1.6 GPa, with the normal along (x, y, z) = (0.00, 0.06, 1.00), where the film's relative permittivity is 7.8.", "In size, the largest longitudinal d is 10.1 pC/N, along c. The largest voltage coefficient g of a plate with electrodes on its faces, which is d over the free crystal's permittivity, both along its normal, is 140 mV m/N, along c. The largest shear coefficient of any cut is 15.0 pC/N in size, with the field along (x, y, z) = (0.00, −0.54, 0.84), and the shear in a plane that contains the field. The hydrostatic coefficient, which is the polarisation that an equal pressure on all sides gives, is 1.1 pC/N in size. For a field along the polar axis, in whichever sense gives the larger result, the least of the three principal strain coefficients is −4.5 pC/N.", "The remaining notes are on the crystal's structure and ground state.", "Another structure of this formula, one from Alexandria in space group I-42d, lies 12 meV per atom below the crystal."]}, "run_times": {"this_property": ["r²SCAN+rVV10 finite-difference Γ-point phonons with their ground state (4 atoms, 144 k-points): 16 s on 16 vCPUs (AMD EPYC).", "r²SCAN DFPT permittivity and Born charges with their ground state (4 atoms, 144 k-points, further k-points of its own for the field's response): 37 s on 4 vCPUs (AMD EPYC).", "r²SCAN+rVV10 single point with Berry-phase polarisation, 5 runs (4 atoms, 144 k-points): 8 to 11 s each on 4 vCPUs (AMD EPYC), summing to 49 s.", "Together these used 10 vCPU-minutes."]}}